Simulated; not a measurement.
{"material": "amorphous Hf₀.₈Zr₀.₂O₂ on monolayer MoTe₂", "family": "amorphous insulators on monolayer channels", "design": {"channel": "MoTe2", "host": "Hf", "guest": "Zr", "share": 0.2, "nitrogen": 0}, "what": "band alignment of amorphous Hf₀.₈Zr₀.₂O₂ and monolayer MoTe₂, as the mean of 16 stacks", "method": "A stack is periodic, with one perfect trigonal prismatic sheet of 12 formula units between the two faces of a film of the insulator. The film was melted and quenched alone by the learned potential PET-MAD, with every mass set to 25 u, and four hydrogens on each face, which extra anions balance (two H₂O in an oxide). Restraints kept it within 21 Å, the anions apart, and each hydrogen on an anion near its face. That potential, with D3's dispersion, laid the sheet on the film and set the stack's height. Then r²SCAN+rVV10 relaxed its atoms for up to about eight steps at Γ, and r²SCAN at one other k-point lined up the sheet and the film's middle by the potentials at their atoms. The insulator's edges are medians over 6 cells of the glass alone, which PET-MAD quenched and r²SCAN relaxed. They are from PBE0 with 1/ε∞ of exact exchange, in one snapshot of PET-MAD's zero-point and 300 K vibrations. The sheet is cut from the 2H crystal, as r²SCAN+rVV10 relaxes that. Its edges are the free sheet's in HSE06, each moved as spin–orbit coupling moves r²SCAN's. The code is our DFT code, but for the crystal, the spin–orbit shifts and the glass's ε∞, which are VASP's. The optical permittivity is from r²SCAN in VASP.", "check_against_measurements": {"summary": "This method failed its check, against 20 barriers for holes by photoemission on MoS₂ and WS₂ of one or more layers. A change of insulator was 1.31 eV off (root mean square), where 0.5 was allowed and predicting no change gives 1.28. The values were 1.0 eV off, and the worst, one each of TiO₂ and ZnO, 2.5 eV. Three changes of channel on silica were 0.95 eV off, against 0.57. Six conduction edges by internal photoemission were from 0.4 eV too low to 1.4 eV too high. These figures are from before hydrogen was tethered to the anions in the melt. The channel's gap, which the barrier for electrons subtracts, is unchecked, as are the density, the permittivity and the bonds.", "properties": {}}, "caveats": ["The barriers rest on the dipoles of the film's faces, which the potential and the assumed amount of hydrogen set, and the standard errors leave that out. The potential feels no long-range field, and nothing keeps a film unpolarised. So a stack's barriers are for the film's middle, between faces whose own can differ by 2 eV. An insulator that is grown on a sheet may meet it quite differently, and its screening of the sheet's gap isn't included.", "A stack has a gap if r²SCAN gives it over 0.3 eV at its one k-point. The others are averaged in, and the mean is unsound if they are the majority.", "By our own rule, a cell is partly crystallised if its cations' strongest Bragg peak is over half a perfect crystal's. Glassy ones have 0.15 to 0.4 of it, and some lie between.", "The hybrid's gaps of these glasses can miss those of real films by about 2 eV either way. Silica's is 9.9 eV against a measured 8.9 (Afanas'ev and Stesmans, 2000).", "The quick quench leaves defects in some films, such as molecules of water, or silicon with under four anions."], "percent_of_stacks_with_a_gap": 100.0, "channel_gap_ev": 1.373, "values": {"electron_barrier_ev": 1.819, "hole_barrier_ev": 2.875, "insulator_gap_ev": 6.066, "density_g_cm3": 8.292, "optical_permittivity": 4.254}, "standard_errors_of_sampling": {"electron_barrier_ev": 0.086, "hole_barrier_ev": 0.076, "insulator_gap_ev": 0.09, "density_g_cm3": 0.069, "optical_permittivity": 0.045}, "standard_deviation_between_stacks_ev": 0.26, "with_the_glass_edges_from": {"r2scan": {"electron_barrier_ev": 1.173, "hole_barrier_ev": 2.003}, "hse06": {"electron_barrier_ev": 1.58, "hole_barrier_ev": 2.703}, "dielectric_dependent_pbe0_at_rest": {"electron_barrier_ev": 1.906, "hole_barrier_ev": 3.033}}, "partly_crystallised_but_counted_with_the_rest": {"stacks": "0 of 16", "cells_of_the_glass": "0 of 6"}, "estimate_for_four_sheets": {"how": "No such stack was calculated. Four free sheets' edges are placed by the potentials at their outermost sheet's atoms, in the monolayer's line-up. They are from a 6×6 k-mesh, which can widen the gap by about 0.1 eV.", "electron_barrier_ev": 1.839, "hole_barrier_ev": 2.868, "channel_gap_ev": 1.36}, "definitions": "The barrier for holes is the channel's valence edge less the insulator's, and that for electrons is the insulator's conduction edge less the channel's. By our own rule, the glass's valence edge passes over one filled level for every 20 anions, which in oxides usually puts it 0.2 to 0.7 eV under the highest, and with nitrogen can put it further. Its conduction edge passes over up to as many empty levels that are spread over fewer than ten atoms.", "run_times": ["r²SCAN and HSE06 on the channel in our DFT code, 2 runs (3 to 12 atoms): 17 to 235 s each on 16 vCPUs (AMD EPYC, Intel Xeon).", "melt, quench and vibrations of the glass with PET-MAD, 6 runs (105 atoms): 1,433 to 2,146 s each on 4 vCPUs (AMD EPYC).", "r²SCAN relaxation of the glass in our DFT code, 6 runs (105 atoms): 159 to 619 s each on 16 vCPUs (AMD EPYC, Intel Xeon).", "levels of the glass in our DFT code, once with HSE06 and twice with dielectric-dependent PBE0, 6 runs (105 atoms): 418 to 557 s each on 16 vCPUs (AMD EPYC).", "melt and quench of the film with PET-MAD, 16 runs (147 atoms): 833 to 2,819 s each on 4 vCPUs (AMD EPYC, Intel Xeon).", "relaxation of the sheet on the film with PET-MAD and D3, 16 runs (183 atoms): 457 to 833 s each on 4 vCPUs (AMD EPYC).", "r²SCAN+rVV10 relaxation of the stack in our DFT code, 16 runs (183 atoms): 135 to 378 s each on 16 vCPUs (AMD EPYC, Intel Xeon)."]}